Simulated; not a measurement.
{"formula": "ScHf2In3", "space_group": "P4/mmm", "property": "orbital make-up of the electronic states", "method": {"name": "r²SCAN, with Löwdin's projections of the states", "program": "our DFT code", "known_error": "In our tests on 61 crystals, our DFT code and VASP agreed within 0.05 eV on a centre and 1 point on a share nine times in ten, but another choice of orbitals often changes a share by 10 to 60% of itself, and typically moves a centre by 0.1 eV, or by 0.3 for an early metal's d and 0.7 for a metal's p."}, "notes": ["Our DFT code projects the states on free atoms' orbitals, made orthogonal by Löwdin's method, and our own script averages over energy, so counts and shares are approximate.", "A shell's centre is the mean energy of the middle 80% of its filled states, over all its element's atoms, and its marks are the means around their 10% and 90% points. Its count includes its share of the bonds, so a formally empty shell has one too.", "Energies are from the Fermi level, and states are counted down to −17 eV. A shell may have gaps between its marks, so its centre is a mean and needn't be a level. Weight in a distant band can pull a mark far out, and the centre too.", "Densities of states are of both spins, and are converged to about 5%, except beside narrow peaks and in dips. Those at the Fermi level are averaged over about 0.1 eV, so beside a steep edge they take in its tail.", "The rest of the states lies in shells that aren't named, such as most elements' outer s, or in no orbital, as between the atoms. Most metals' empty p shells aren't projected on, so their neighbours' counts and shares take in part of that weight.", "The d shell of Sc is wide enough to take in part of the neighbours' states, so its weight in the filled states and at the Fermi level can be too high.", "These states are calculated without spin–orbit coupling, which would split Hf 5d and In 5p.", "The remaining notes are on the crystal's structure and ground state.", "r²SCAN can give a metal moments that are too large, or that the real one lacks, and can choose the wrong order."], "caution": "The crystal's structure or ground state is in some doubt; see the notes after the results.", "values": {"filled_shells": {"Sc 3d": {"electrons_per_atom": 1.9, "centre_eV": -1.41, "lower_mark_eV": -4.4, "upper_mark_eV": -0.2}, "Hf 5d": {"electrons_per_atom": 3.1, "centre_eV": -1.79, "lower_mark_eV": -5.3, "upper_mark_eV": -0.3}, "In 5s": {"electrons_per_atom": 1.0, "centre_eV": -6.22, "lower_mark_eV": -8.6, "upper_mark_eV": -2.9}, "In 5p": {"electrons_per_atom": 2.3, "centre_eV": -2.98, "lower_mark_eV": -6.9, "upper_mark_eV": -0.9}}, "states_at_the_fermi_level_per_eV_per_atom": 0.51, "mean_states_per_eV_per_atom_in_ranges_from_the_fermi_level": {"−1.5 to 0 eV": 0.66, "−0.3 to 0 eV": 0.61, "0 to 0.3 eV": 0.5, "0 to 1.5 eV": 0.55}, "shares_at_the_fermi_level_percent": {"Hf 5d": 52, "Sc 3d": 24, "In 5p": 16, "In 5s": 2, "the rest": 6}, "states_at_the_fermi_level_per_eV_per_atom_of_its_element": {"Sc 3d": 0.73, "Hf 5d": 0.79, "In 5s": 0.018, "In 5p": 0.17}}, "structure": {"cell": {"a": 3.123, "c": 13.28}, "sites": [["Sc", "1a", 0, 0, 0], ["Hf", "2g", 0, 0, 0.3355], ["In", "1d", 0.5, 0.5, 0.5], ["In", "2h", 0.5, 0.5, 0.1683]], "relaxed_in": "r²SCAN", "starting_structure": "a calculated one from the Alexandria database"}, "ground_state": {"method": "r²SCAN", "program": "our DFT code", "energy_above_hull_meV_per_atom": 1, "magnetic_order": "antiferromagnetic", "kind_of_order_is_decided_in_this_method": false}, "notes_on_the_results": {"notes": ["Within 1.5 eV of the Fermi level the density of states, per eV and atom and averaged over about 0.1 eV, is highest (0.92) at −0.65 eV. It stays above half of that from −2.78 to +0.47 eV, which reaches beyond those 1.5 eV. Within 1.5 eV of the Fermi level it is lowest (0.41) at +0.75 eV.", "The remaining notes are on the crystal's structure and ground state.", "The magnetic order is undecided, since the lowest states are too close to rank with confidence."]}, "run_times": {"this_property": ["Our DFT code, r²SCAN single point with density of states (12 atoms, 363 k-points, 1,323-point k-mesh for the density of states, spin-polarised): 44 s on 16 vCPUs (AMD EPYC)."]}}